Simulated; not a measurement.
{"formula": "ZnAs", "space_group": "Pbca", "property": "relaxed structure and ground state", "method": {"name": "BEEF-vdW", "program": "VASP 6.6.1", "in_general": "The crystal is relaxed with density functional theory in VASP, a plane-wave PAW code, using BEEF-vdW, a nonlocal van der Waals functional that was trained on molecules, solids and surfaces, with spin. DFT starts from a learned potential's guess (PET-MAD or PET-OMat) where that lies near the starting structure, and from the starting structure too where the guess goes far. A few collinear magnetic orders are tried wherever a moment survives, and the relaxation keeps the starting symmetry unless such an order lowers it. All this is at 0 K, for perfectly ordered crystals, without zero-point energy, spin–orbit coupling or a Hubbard U. VASP gives the energies, forces and stresses, and our own optimiser moves the atoms and the cell, with the stress corrected for the finite cutoff."}, "structure": {"cell": {"a": 5.848, "b": 7.365, "c": 7.694}, "sites": [["Zn", "8c", 0.0466, 0.1186, 0.1335], ["As", "8c", 0.1343, 0.5739, 0.8989]], "relaxed_in": "BEEF-vdW", "starting_structure": "a measured one from the Crystallography Open Database", "before_relaxation": {"space_group": "Pbca", "cell": {"a": 5.673, "b": 7.275, "c": 7.557}, "sites": [["Zn", "8c", 0.0414, 0.1202, 0.1355], ["As", "8c", 0.1382, 0.5727, 0.8992]]}}, "values": {"volume_Å3_per_atom": 20.71, "density_g_per_cm3": 5.62, "formation_energy_eV_per_atom": -0.126, "band_gap_eV": 0.3, "least_direct_gap_eV": 0.61, "magnetic_order": "none"}, "measured": ["Measured at 300 K: a = 5.673 Å, b = 7.275 Å and c = 7.557 Å (Fischer et al., Inorganic Chemistry, 2014; COD 4340532). The relaxed volume is 6.2% larger. In the measured cell, the relaxed fractional coordinates put every atom within 0.04 Å of its measured place."], "notes_on_the_results": {"notes": ["Relaxed ZnAs: space group Pbca, 16 atoms in the primitive cell, 20.71 Å³ per atom, 5.62 g/cm³", "Neighbours: Zn has 4 As at 2.51 to 2.81 Å and 1 Zn at 2.75 Å [ZnAs₄, with angles of 88 to 132°]. As has 1 As at 2.46 Å and 4 Zn at 2.51 to 2.81 Å.", "Formation energy: −0.126 eV per atom, from hcp Zn (space group P6_3/mmc) and grey As (space group R-3m).", "Magnetism: no moments survive from a start with parallel spins.", "Band gap (BEEF-vdW): 0.30 eV, indirect, from a point near k = (0.43, 0, 0) to a point near k = (0.27, 0.21, 0.12). At their nearest, the two edges' k-points lie 0.27 Å⁻¹ apart. The least direct gap is 0.61 eV, at a point near k = (0.46, 0, 0). Here k is in the reciprocal axes of the conventional cell."]}, "run_times": {"this_calculation": ["VASP, BEEF-vdW single point, 3 runs (16 atoms): from 70 s (16 k-points, spin-polarised, light settings) to 2.1 min (64 k-points) on 32 vCPUs, summing to 4.6 min.", "The learned potential PET-OMat, finite-difference Hessian to precondition DFT's relaxation (16 atoms): 7 s on 4 vCPUs (AMD EPYC).", "VASP, BEEF-vdW relaxation (16 atoms, 36 k-points, 5 steps): 5.2 min on 32 vCPUs (AMD EPYC).", "VASP, BEEF-vdW single point with band energies (16 atoms, 72 k-points, bands at 174 k-points): 8.0 min on 32 vCPUs (AMD EPYC).", "Together these used 9.5 vCPU-hours."]}}